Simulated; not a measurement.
{"property": "capture of carriers at a defect's level", "host": "4H-SiC", "formula": "SiC", "space_group": "P6_3mc", "defect": "Ga on a site of Si next to an interstitial C", "symbol": "Ga_Si–C_i", "level": "(+1/0)", "lies_on": "the quasi-cubic site of Si", "method": "Every value is calculated by DFT, and not measured, in our plane-wave PAW DFT code. Each is under its method's name: the screened hybrid HSE06; DD-r²SCAN, which is r²SCAN with a share of 1/ε∞ = 0.151 of unscreened exact exchange; the middle-range hybrid HISS; or plain r²SCAN, whose gap is too narrow. The cell has 160 sites, on r²SCAN's lattice, with a shifted 2×2×2 k-mesh and smooth cutoffs centred on 390 eV (HSE06, DD-r²SCAN, HISS and r²SCAN). Each charge's start came from a search of many sites, shapes and spins in r²SCAN and HSE06, on an earlier build. HSE06 relaxed those starts. To find two states that a downhill path joins, one charge's structure is then given the other charge and relaxed. Each method relaxed both states at those spins, and followed each along the line through the minima, with closed shells kept unpolarised. Lower electronic states were searched for at both minima's structures, and not at the other points. The points take a looser SCF tolerance than the default, which moved a test's energy by under 0.2 meV. Where the carrier leaves its orbital on the defect, the difference of the two curves is extended as a straight line. Levels have Kumagai and Oba's correction (Phys. Rev. B 89, 195205), and count from that method's own band edges. The ions beyond the cell are added, as a second vibration that a point charge displaces, to the relaxation energies, Huang–Rhys factors, light, barriers and cross-sections. Cross-sections follow Alkauskas, Yan and Van de Walle (Phys. Rev. B 90, 075202), on each method's anharmonic curves. All take HSE06's electron–phonon coupling with the bands within 26 meV of the edge, uncorrected for the cell's charge, and a point charge's Sommerfeld factor at HSE06's harmonic mean mass. That analysis is by our own code. There is no spin–orbit coupling, dispersion term, vibrational entropy or narrowing of the gap by vibrations.", "lab_check": {"result": "This kind missed most of the marks that were set before it was compared with measurements. Only its levels passed. The figures are HSE06's, mostly for Si, Ge and GaN, and no gate oxide or silicon nitride was checked.", "levels": "Passed in HSE06 and DD-r²SCAN, and missed in the other two. 55 of 57 were found, and missed by 0.13 eV on average (10% of the gap), and by up to 0.67. DD-r²SCAN's missed by 0.13, HISS's by 0.18 and r²SCAN's by 0.28. Differences within a host missed by 0.14 eV, which is 90% of their mean size, though those over 0.2 eV had the right sign in 93% of pairs. The only three in oxides (Ga₂O₃ and ZnO) were all about 0.4 eV too shallow (34 to 71% of their depth). HSE06's gaps of GaN and AlN are 8% too narrow, and the other hybrids' 5 to 16% too wide. Oxides' gaps may be further off.", "relaxation_energies": "Missed. 20 were too large by 0.17 eV on average (53% of the measured mean), as an offset and not a factor, and the other hybrids' were larger still. In GaN about 0.07 eV of that comes from how the measured ones are defined. Changes within a host were good to 28%, and those over 0.1 eV had the right sign in 96% of pairs. Ten phonon energies were 37% too low, largely as they leave out the ions beyond the cell.", "light": "Missed. All 16 energies were too low, by 0.45 eV on average (17%; DD-r²SCAN's missed by 12% and HISS's by 11%) and by up to 1.3 in ZnO, though changes over 0.2 eV within a host all had the right sign. Ten widths in GaN were within 11% on average, but their order was unreliable.", "cross_sections": "Missed badly. 30 of 44 got a value. The 16 that release under three times their relaxation energy were off by a median factor of 10, and by up to 10⁵. The other 14 were off by a median factor of about 6,000, and by up to 10¹⁰ or more, nearly all too low, as were all 7 at attractive centres.", "barriers": "Missed. The cross-sections' own had a value for only 11, which missed by 0.02 eV on average, or as much as their size. Of the 16 classical barriers on the curves, 8 were under 0.1 eV, and the rest were 0.12 to 2.3 eV. So a high barrier or a small cross-section here doesn't show that the real capture is slow."}, "known_error": "A random sample, of 69 levels of 25 defects, was repeated in HSE06 in a cell about twice as large, at one k-point. In gaps over 2 eV the levels moved by 0.3% of the gap on average, the relaxation energies by 1.5% of their mean and the barriers by 5% of theirs. In narrower gaps those were 1.3%, 7% and 27%, the last mostly in a few cases. Cross-sections typically moved under twofold, but at worst by over 10⁵ (in Ge). By the later, fuller set of those repeats, about one in nine distances between the minima, and one in seven Huang–Rhys factors, moved by 10% or more. Searching 26 crossings in all coordinates changed their barriers by about 20% of their mean, and lowered 5 by over 0.1 eV. In a small cell, VASP's HSE06 repeated 172 sums of the two relaxation energies to 0.3% of their mean in the wider gaps, and to 0.5% in the narrower. In one more it ended in another electronic state, and was 55% higher. A barrier that rests on an extended curve is rough. Searching 61 defects again, with three times the random moves, found a lower state at 7 of their 183 stable charges (4%).", "definitions": "Q is the mass-weighted distance along the straight line from the higher charge's minimum (x = 0) to the lower's (x = 1). A charge's relaxation energy is its energy at the other's structure above its own minimum. Its phonon energy is from the cell's curvature along Q about that minimum, and its Huang–Rhys factor counts the phonons in its relaxation. A barrier on the curves is the least classical energy at which the two states meet, with the carrier at its band's edge. Tunnelling or a crossing off the line can make a real activation energy far lower, and a repulsive centre's field adds to it. Marcus's is (released − λ)²/4λ, for the mean relaxation energy λ, where the two are within twofold. A capture is inverted if it releases more than the final charge's relaxation energy. Light's energies are vertical ones, between the level and that band's edge. They're given where they lie in the gap and both charges keep the carrier on the defect, and don't show that it glows. A width is at half height, for a Gaussian. It takes one vibration along the line for all those in the cell, and so is narrower than they would give wherever soft and stiff ones both take part. A cross-section is for direct capture by many phonons alone, into one final structure, and is the coefficient over √(3kT/m), with the density-of-states mass. It leaves out capture through excited or hydrogen-like states, other vibrations, Auger capture and light, so a real one can be far larger. The carrier is taken to be in its band, though many oxides trap holes by themselves. A host's atom between the sites, with an empty site beside it, has sometimes just swung aside by about 1 Å, with its bonds whole. A small v is a vacancy.", "notes_with_values_in_HSE06_unless_they_name_another_method": ["Some of these results are doubtful; see the notes after them."], "band_gap_eV": {"HSE06": 3.14, "DD-r²SCAN": 3.5, "HISS": 3.68, "r²SCAN": 2.61}, "level_above_valence_band_eV": {"HSE06": 1.46, "DD-r²SCAN": 1.56, "HISS": 1.7, "r²SCAN": 1.11}, "distance_between_the_minima_u½Å": {"HSE06": 2.52, "DD-r²SCAN": 2.52, "HISS": 2.53, "r²SCAN": 2.56}, "longest_move_of_an_atom_Å": {"HSE06": 0.51, "DD-r²SCAN": 0.51, "HISS": 0.51, "r²SCAN": 0.53}, "part_of_each_relaxation_energy_from_ions_beyond_the_cell_eV": 0.09, "states": [{"charge": 1, "net_spin_μB": 0, "structure_in_HSE06": "One Ga lies on a 4-fold site of Si, with 5 C at 1.95 to 2.26 Å. One C lies 0.65 Å from a 4-fold site of C, with 1 C at 1.23 Å, 2 Si at 1.89 to 1.93 Å and 1 Ga at 2.26 Å. Those two atoms are 2.26 Å apart. Of the host's other atoms, these have drawn apart: Si–C from 1.90 to 2.54 Å and Si–C from 1.88 to 2.47 Å.", "relaxation_energy_eV": {"HSE06": 0.8, "DD-r²SCAN": 0.82, "HISS": 0.89, "r²SCAN": 0.76}, "phonon_energy_meV": {"HSE06": 53, "DD-r²SCAN": 53, "HISS": 55, "r²SCAN": 53}, "Huang_Rhys_factor": {"HSE06": 14.0, "DD-r²SCAN": 14.0, "HISS": 15.0, "r²SCAN": 13.0}}, {"charge": 0, "net_spin_μB": 1, "structure_in_HSE06": "One Ga lies on a 4-fold site of Si, with 5 C at 1.96 to 2.20 Å. One C lies 0.67 Å from a 4-fold site of C, with 1 C at 1.28 Å, 2 Si at 1.79 to 1.98 Å and 1 Ga at 2.20 Å. Those two atoms are 2.20 Å apart. Of the host's other atoms, these have drawn apart: Si–C from 1.88 to 2.81 Å.", "relaxation_energy_eV": {"HSE06": 0.72, "DD-r²SCAN": 0.68, "HISS": 0.76, "r²SCAN": 0.6}, "phonon_energy_meV": {"HSE06": 65, "DD-r²SCAN": 64, "HISS": 67, "r²SCAN": 62}, "Huang_Rhys_factor": {"HSE06": 11.0, "DD-r²SCAN": 10.0, "HISS": 11.0, "r²SCAN": 9.0}}], "electron_capture": {"reaction": "Ga_Si–C_i(+1) + e⁻ → Ga_Si–C_i(0)", "centre": "attractive", "energy_released_eV": {"HSE06": 1.68, "DD-r²SCAN": 1.94, "HISS": 1.98, "r²SCAN": 1.5}, "barrier_on_the_curves_eV": {"HSE06": "not found, as the level stops moving", "DD-r²SCAN": "not found, as the level stops moving", "HISS": "not found, as the level stops moving", "r²SCAN": "not found, as the level stops moving"}, "Marcus's_barrier_eV": {"HSE06": 0.28, "DD-r²SCAN": 0.47, "HISS": 0.4, "r²SCAN": 0.25}, "emitted_light_eV": {"HSE06": 0.96, "DD-r²SCAN": 1.26, "HISS": 1.21, "r²SCAN": 0.9}, "absorbed_light_that_frees_the_carrier_eV": {"HSE06": 2.48, "DD-r²SCAN": 2.76, "HISS": 2.87, "r²SCAN": 2.26}, "no_cross_section": "The curves give none."}, "hole_capture": {"reaction": "Ga_Si–C_i(0) + h⁺ → Ga_Si–C_i(+1)", "centre": "neutral", "energy_released_eV": {"HSE06": 1.46, "DD-r²SCAN": 1.56, "HISS": 1.7, "r²SCAN": 1.11}, "Marcus's_barrier_eV": {"HSE06": 0.16, "DD-r²SCAN": 0.22, "HISS": 0.23, "r²SCAN": 0.07}, "emitted_light_eV": {"HSE06": 0.66, "DD-r²SCAN": 0.75, "HISS": 0.81, "r²SCAN": 0.34}, "its_width_at_0_K_eV": {"HSE06": 0.38, "DD-r²SCAN": 0.38, "HISS": 0.42}, "absorbed_light_that_frees_the_carrier_eV": {"HSE06": 2.18, "DD-r²SCAN": 2.25, "HISS": 2.47, "r²SCAN": 1.71}, "doubts_on_the_cross_section": "In r²SCAN the curves cross close to the minimum at which the coupling was taken, where a coupling that is linear in the move vanishes, so the cross-section may be off tenfold or more, mostly by being too small.", "direct_multiphonon_cross_section_at_300_K_cm²": {"HSE06": 6.3e-19, "DD-r²SCAN": 2.4e-19, "HISS": 2e-19, "r²SCAN": 9e-18}, "its_range_among_the_hybrids_in_decades": 0.5, "in_HSE06": {"coupling_eV_per_u½Å": 0.014, "coupling_taken_at": "Ga_Si–C_i(0)", "Sommerfeld_factor_at_300_K": 1.0, "coefficient_at_300_K_cm³_per_s": 5.8e-12, "cross_section_cm²": {"150 K": 6.9e-19, "450 K": 7.9e-19}, "its_activation_energy_near_300_K_eV": 0.01}}, "agreement_between_methods": {"the_level_lies": {"in the gap's lower half": "HSE06, DD-r²SCAN, HISS and r²SCAN"}, "the_electron's_capture_is": {"inverted": "HSE06, DD-r²SCAN, HISS and r²SCAN"}, "the_hole's_capture_is": {"inverted": "HSE06, DD-r²SCAN, HISS and r²SCAN"}, "range_of_λ_among_the_hybrids_as_percent_of_its_mean": 10}, "atoms_in_HSE06": {"orbital_that_takes_the_carrier": "By Löwdin's projections at x = 0.4 and one k-point, which can make like atoms differ, it has 44% on C2 (mostly p), 15% on C1 (mostly p) and 8% on Si2 (mostly p), and 5% on the half of the atoms that is furthest from the defect.", "bonds_and_near_distances_that_change_most_Å_from_+1_to_0": ["Si1–C2 2.537 → 1.971", "C1–Si2 1.935 → 1.793", "Si1–C1 1.894 → 1.977", "C1–Ga1 2.265 → 2.196", "Si1–C6 1.840 → 1.890", "C1–C2 1.233 → 1.281"], "columns": "atom | place at x = 0, in Å from the defect's middle | move to x = 1, in Å | moments at x = 0 and 1, in μB | Bader charges likewise", "nearest_atoms": ["Ga1 | -0.27 0.96 0.54 | 0.00 -0.06 -0.04 | 0.00 0.01 | 1.34 1.36", "C1 | 0.27 -0.96 -0.54 | 0.10 -0.06 0.17 | 0.00 0.24 | -0.86 -1.18", "C2 | -0.76 -1.17 0.10 | -0.15 0.14 -0.47 | 0.00 0.24 | -0.95 -1.19", "Si1 | -0.19 -1.05 -2.37 | -0.08 0.02 0.14 | 0.00 0.09 | 2.87 2.87", "Si2 | 1.52 -2.04 0.48 | 0.05 0.01 0.03 | 0.00 0.06 | 2.87 2.89", "C3 | -1.92 1.64 -0.24 | -0.01 0.01 0.01 | 0.00 0.01 | -2.60 -2.59", "C4 | -0.28 0.69 2.46 | 0.01 0.00 -0.02 | 0.00 0.00 | -2.60 -2.63", "C5 | 1.39 1.65 -0.24 | 0.01 0.00 0.01 | 0.00 0.01 | -2.56 -2.58", "C6 | 1.33 -1.99 -2.80 | -0.05 0.02 0.05 | 0.00 0.04 | -2.84 -2.82", "C7 | -1.79 -1.95 -2.71 | -0.04 -0.03 -0.04 | 0.00 0.04 | -2.85 -2.82"]}, "curves_in_HSE06": {"columns": "x | Q in u½Å | the cell's energy in eV above its own minimum, of Ga_Si–C_i(+1) | of Ga_Si–C_i(0). Brackets mark a point that the curve leaves out, as one charge's electrons are changing their state there or before it, and a dash one that wasn't obtained.", "points": ["-0.86 | -2.16 | 2.574 | (2.576)", "-0.64 | -1.62 | 1.400 | (1.586)", "-0.44 | -1.12 | 0.614 | 0.994", "-0.32 | -0.81 | 0.301 | 0.790", "0.00 | 0.00 | 0.000 | 0.633", "0.20 | 0.50 | 0.064 | 0.616", "0.40 | 1.01 | 0.184 | 0.520", "0.60 | 1.51 | 0.303 | 0.324", "0.80 | 2.01 | 0.448 | 0.105", "1.00 | 2.52 | 0.707 | 0.000", "1.25 | 3.13 | 1.332 | 0.231", "1.39 | 3.49 | 1.914 | 0.625", "1.56 | 3.92 | 2.899 | 1.429", "1.72 | 4.34 | (4.229) | 2.634"]}, "host_crystal": {"primitive_cell_Å": ["3.0779 0.0000 0.0000", "-1.5390 2.6655 0.0000", "0.0000 0.0000 10.0772"], "supercell_matrix": [[0, 4, 0], [2, -1, -1], [-5, -2, 0]], "nearest_image_Å": 12.3, "means_over_directions_in_r²SCAN": {"optical_permittivity": 6.64, "static_permittivity": 10.0, "mean_longitudinal_optical_phonon_meV": 121}, "masses_of_one_band_and_valley_in_HSE06": {"electron": {"density_of_states": 0.35, "harmonic_mean": 0.34}, "hole": {"density_of_states": 1.6, "harmonic_mean": 0.68}}}, "notes_on_the_results": {"notes_with_values_in_HSE06_unless_they_name_another_method": ["This Ga_Si–C_i(+1) lies 0.11 eV above the lowest that was found at that charge, which lies on the hexagonal site of Si. The level between the two charges' lowest states, which needs a change of site, is at 1.57 eV from the valence band's edge.", "In HSE06, DD-r²SCAN, HISS and r²SCAN the level stops moving along the line before it reaches the conduction band. An excited state, which an extended curve may follow, or other motions could still take it there, so this doesn't show that electrons are captured slowly."]}, "run_times": ["HSE06 relaxation and search for lower electronic states in our DFT code, 4 runs (161 atoms): 23 to 31 s each on one H100.", "HSE06 in our DFT code: both charges' relaxations, the points of both curves, and the searches for lower electronic states (161 atoms): 195 s on one H100.", "HSE06 relaxation of the perfect supercell, and band edges in the primitive cell, in our DFT code (160 atoms): 12 s on one H200.", "HSE06 electron–phonon couplings with the band edges in our DFT code (161 atoms): 116 s on one H100.", "DD-r²SCAN in our DFT code: both charges' relaxations, the points of both curves, and the searches for lower electronic states (161 atoms): 226 s on one H100.", "DD-r²SCAN relaxation of the perfect supercell, and band edges in the primitive cell, in our DFT code (160 atoms): 15 s on one H100.", "HISS in our DFT code: both charges' relaxations, the points of both curves, and the searches for lower electronic states (161 atoms): 226 s on one H100.", "HISS relaxation of the perfect supercell, and band edges in the primitive cell, in our DFT code (160 atoms): 33 s on one H200.", "r²SCAN in our DFT code: both charges' relaxations, the points of both curves, and the searches for lower electronic states (161 atoms): 923 s on 32 vCPUs (Intel Xeon 6975P-C).", "r²SCAN relaxation of the perfect supercell, and band edges in the primitive cell, in our DFT code (160 atoms): 17 s on 32 vCPUs (AMD EPYC)."]}